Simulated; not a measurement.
{"formula": "TaN", "space_group": "P-6m2", "property": "dilute substitutional solute", "of": {"solute": "Cu"}, "method": {"name": "r²SCAN supercell, relaxed in a fixed cell and corrected for its strain", "program": "dft", "known_error": "In pure non-magnetic metals, plain r²SCAN missed 22 measured heats of solution by 0.13 eV on average and up to 0.5, 32 changes of volume by 0.6 Å³ and up to 3.8, with transition metals' the worst, and 18 bindings with a vacancy by 0.07 eV and up to 0.2, and all three heats at saturation were 0.3 to 0.7 eV too high; no compound was checked."}, "notes": ["One atom of Cu took the place of one of Ta or N in a supercell of 64 atoms that repeats every 9.7 Å, and the atoms were relaxed in the fixed cell. Each of two unlike sites was calculated.", "No site between the atoms was calculated. Each relaxation kept its starting symmetry, so a lower form with less would have been missed. Zero-point motion and the entropy of vibrations are left out.", "The values leave out spin–orbit coupling.", "The remaining notes are on the crystal's structure and ground state.", "A real form can lie above another if it is made at high pressure or temperature. DFT can also misrank two forms, as r²SCAN puts rutile above anatase, and hcp Co above bcc."], "values": {"replaces": "Ta", "heat_of_solution_from_its_element_eV": 2.68, "chemical_potential_of_the_replaced_atom_for_that_heat_from_its_element_eV": -1.59, "heat_of_solution_at_saturation_eV": 2.68, "change_of_volume_Å3_per_solute_atom": -1.8}, "structure": {"cell": {"a": 2.936, "c": 2.885}, "sites": [["Ta", "1a", 0, 0, 0], ["N", "1d", "1/3", "2/3", 0.5]], "relaxed_in": "r²SCAN", "starting_structure": "a measured one from the Crystallography Open Database"}, "ground_state": {"method": "r²SCAN", "program": "dft", "energy_above_hull_meV_per_atom": 22, "magnetic_order": "none"}, "notes_on_the_results": {"notes": ["Its heat of solution on Ta is 2.68 eV, counted from fcc Cu (space group Fm-3m). That is for the growth of the host that favours the solute most, with a chemical potential, counted from the element at 0 K, of −1.59 eV for Ta, in equilibrium with solid Ta₃N₅ from the Materials Project. It would be 6.74 eV on N, in the growth that favours each. So those differences aren't site preferences. In a growth in which the host is poorest in Ta, the Cu prefers the site of Ta to that of N by 5.22 eV. In a growth in which the host is poorest in N, the Cu prefers the site of Ta to that of N by 2.90 eV. None of the compounds of Cu that were calculated would form first in that growth, so the heat at saturation is the same. The higher that is, the less dissolves.", "Relaxing moves the nearest atoms: 6 N by 0.10 Å outwards on average. By the cell's stress and the host's bulk modulus, each atom of Cu would shrink the crystal by 1.8 Å³, or 16% of a mean atom's volume. The Cu has next to no moment.", "The remaining notes are on the crystal's structure and ground state.", "The crystal lies 22 meV per atom above another structure of this formula, a measured one (COD 2106407) in space group P-62m."]}, "run_times": {"this_property": ["Choice of a supercell: 3 s on 16 vCPUs (Intel Xeon).", "r²SCAN single point, 6 runs: from 11 s (2 atoms, 6,912 k-points) to 6.2 min (64 atoms, 3×3×3 k-mesh, spin-polarised) on 4 vCPUs, summing to 15 min.", "r²SCAN single point (64 atoms, 6×6×6 k-mesh, spin-polarised): 9 s on one H100 GPU.", "r²SCAN relaxation in a fixed cell (64 atoms, 3×3×3 k-mesh, 5 steps): 4 s on one H100 GPU.", "r²SCAN relaxation in a fixed cell, 3 runs (64 atoms, 3×3×3 k-mesh): from 94 s (4 steps) to 2.2 min (6 steps) on 4 vCPUs, summing to 5.4 min.", "r²SCAN relaxation in a fixed cell (64 atoms, 3×3×3 k-mesh, spin-polarised, 4 steps): 1.7 min on 16 vCPUs (Intel Xeon).", "Together these used 1.8 vCPU-hours and 14 s of an H100.", "Its runs, timed or not, include those on the perfect crystal, but not any shared ones behind its elements' energies and its competing phases."]}}